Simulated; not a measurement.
{"formula": "Li2O", "space_group": "Fm-3m", "property": "the elastic constants, and the bulk, shear and Young's moduli", "method": {"name": "small strains, starting from the crystal as relaxed in BEEF-vdW", "program": "VASP 6.6.1", "run_in": "BEEF-vdW", "as_run": ["VASP strained the relaxed crystal, in BEEF-vdW."], "in_general": "The cell is strained slightly along each independent direction, its atoms are relaxed, and the elastic constants are read from the stresses, in the ground state's own method and magnetic order. The moduli are Hill's means for a dense polycrystal at 0 K. They say how a perfect crystal gives at first, and nothing of when it yields or breaks. Our DFT code, VASP or ABINIT gives the forces and stresses, and our own scripts fit the constants to them. Outside our DFT code they also relax the atoms, and they correct VASP's stress for its cutoff."}, "notes": ["VASP strained the relaxed crystal, in BEEF-vdW."], "structure": {"cell": {"a": 4.65}, "sites": [["Li", "8c", 0.25, 0.25, 0.25], ["O", "4a", 0, 0, 0]], "relaxed_in": "BEEF-vdW", "starting_structure": "a measured one from the Crystallography Open Database"}, "values": {"bulk_modulus_in_GPa": 83, "shear_modulus_in_GPa": 70, "Young's_modulus_in_GPa": 164}, "notes_on_the_results": {"notes": ["Elastic constants in GPa (atoms relaxed under strains of about 1%): C₁₁ = 204, C₁₂ = 21.6, C₄₄ = 59.0.", "A polycrystal, by Hill's mean: bulk modulus 82.5 GPa, shear modulus 70.3 GPa, Young's modulus 164 GPa, Poisson's ratio 0.17."]}, "run_times": {"this_calculation": ["The learned potential PET-OMat, finite-difference Hessian to precondition DFT's relaxation, 2 runs (3 atoms): 11 s each on 4 vCPUs (AMD EPYC).", "VASP, BEEF-vdW relaxation in a fixed cell for the elastic constants, 2 runs (3 atoms, 9×9×9 k-mesh, 2 steps): 23 to 28 s each on 16 vCPUs (AMD EPYC).", "Together these used 15 vCPU-minutes."]}}